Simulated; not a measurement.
{"formula": "CsPuO2(CO3)", "space_group": "P6_3/mmc", "property": "effective masses", "method": {"name": "r²SCAN without spin–orbit coupling or phonons, as the bare bands' conductivity masses, averaged over each edge's carriers at 300 K", "program": "The DFT code and BoltzTraP2 26.3.1"}, "notes": ["A carrier's mass is the harmonic mean over directions.", "The distance to the next band is the least at one k-point, among the states within 0.1 eV of the edge.", "The masses are averaged over magnetic domains.", "The moments are held in their order, which a real crystal may have lost at 300 K. Another order, even of nearly the same energy, can halve or double a heavy mass.", "Values are capped at 50 mₑ. A heavier mass is only rough, and the interpolation's noise can make it far too light.", "In reality an actinide's 5f bands are much changed by spin–orbit coupling and by correlation, which are left out, so the figures for any edge that is made of them are only a rough guide.", "The remaining notes are on the crystal's structure and ground state.", "A partly filled 5f shell has several states in r²SCAN, and a calculation can end in one that is up to 0.1 eV per atom above the lowest, with another gap and another ranking of the magnetic orders.", "r²SCAN puts the filled 5f levels of plutonium too high and the empty ones too low, so the real gap may be much wider than r²SCAN's, as it was by 1.5 to 2 eV in our tests of three dioxides.", "With spin–orbit coupling a gap in r²SCAN is usually too narrow, so it needn't be nearer the real one than the gap without.", "r²SCAN can choose the wrong magnetic order, or give one to a crystal that really has none."], "caution": "Some of these results are doubtful; see the notes after them.", "values": {"electron_mass_mₑ": 9.9, "electron_masses_by_direction_mₑ": {"in the ab plane": 6.6, "along c": "over 50"}, "electron_density_of_states_mass_mₑ": 13, "effective_density_of_conduction_states_at_300_K_per_cm3": 1.2e+21, "distance_to_the_next_conduction_band_of_its_spin_eV": 0.0, "hole_mass_mₑ": 43, "hole_masses_by_direction_mₑ": {"in the ab plane": 29, "along c": "over 50"}, "hole_density_of_states_mass_mₑ": 27, "effective_density_of_valence_states_at_300_K_per_cm3": 3.6e+21, "distance_to_the_next_valence_band_of_its_spin_eV": 0.0}, "structure": {"cell": {"a": 5.115, "c": 11.994}, "sites": [["Cs", "2a", 0, 0, 0], ["Pu", "2c", "1/3", "2/3", 0.25], ["C", "2d", "1/3", "2/3", 0.75], ["O", "4f", "1/3", "2/3", 0.0997], ["O", "6h", 0.8116, 0.6232, 0.25]], "relaxed_in": "r²SCAN", "starting_structure": "a calculated one, made by putting other elements into a structure from the Materials Project or the Crystallography Open Database and relaxing it with the learned potential PET-OMat"}, "ground_state": {"method": "r²SCAN", "program": "dft", "energy_above_hull_meV_per_atom": 0, "magnetic_order": "antiferromagnetic"}, "notes_on_the_results": {"notes": ["Electrons: 6.59 mₑ in the ab plane and 1200 along c, with a harmonic mean of 9.86. Their density-of-states mass, with all bands and valleys, is 13.2 mₑ. Two bands of one spin meet at the edge, to within 5 meV.", "Holes: 28.8 mₑ in the ab plane and over 24000 along c, with a harmonic mean of 43.2. Their density-of-states mass, with all bands and valleys, is 27.5 mₑ. Two bands of one spin meet at the edge, to within 5 meV.", "The gap of these bands, 2.12 eV, is well under HSE06's, 4.53, so their edges may be other states than the real ones, or have other shapes.", "The magnetic cell is twice as large as the crystal's primitive cell. That folds the bands, so the next band can be the same one, brought from another wavevector.", "The remaining notes are on the crystal's structure and ground state.", "The ground state's moments on plutonium are the spins alone, without the orbital moments that spin–orbit coupling brings. The real moments on plutonium, and their order, may be quite different, or they may vanish."], "on_the_method": {"known_error": "We have no test on magnets or on bands as narrow as its electrons' and holes', whose masses depend strongly on the functional, and whose real carriers often hop as small polarons."}}, "run_times": {"this_property": ["r²SCAN single point with band energies, 5 runs (32 atoms, 128 k-points, spin-polarised): from 72 s (bands at 26 k-points) to 2.4 min (bands at 109 k-points) on 16 vCPUs, summing to 10 min.", "BoltzTraP2, band interpolation and Boltzmann transport (32 atoms, 24 bands, 95 irreducible k-points): 8 s on 4 vCPUs (AMD EPYC).", "Together these used 2.7 vCPU-hours."]}}